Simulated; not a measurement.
{"series": "A molecule breaks one of a surface atom's bonds (the etchant: HF; the surface: amorphous Si₃N₄ with 4.3 NH₂ and 4.3 NH per nm²; the site: 2; the bond: to *NH (a back bond); the atom's end groups: F; the atom's bonds to the solid: 3)", "what_changes": "the proton's relay", "about": "These values are gathered from the members' own records, and the series may have further members that aren't given here. A pair of members is compared in the methods that have both. The methods disagree on it if two put it in opposite orders, each by more than any stated margin, and it's otherwise too close to tell if one is within that margin. Signs are counted likewise. A percentage is null where the mean size is within the margin. Agreement between methods doesn't show that they're right.", "quantities": [{"quantity": "the adsorption energy, in eV", "methods_and_checks": ["Plane-wave PAW DFT on slabs in VASP 6.6.1, with no zero-point terms. A learned potential proposed the structures, r²SCAN+rVV10 converged them, and any other method is a single point on those. Where 17 saddles from the same search were set against experiments, mostly for small molecules on silicon and metals, r²SCAN+rVV10's energy from the gas was off by 0.38 eV on average (70% of their mean size), and too low in 16. Against seven measured activation energies of eliminations from silanes, halodisilanes and germanes in the gas, r²SCAN+rVV10 with zero-point terms was off by 0.18 eV on average (8%), and missed our mark on the changes between like reactions (0.28 eV off, or about 100% of their mean size). On those molecules ωB97M-V (7%) and CCSD(T) (5%) met our marks. The highest step of one atom's removal didn't predict the measured activation energies of eight whole etches of Si and SiO₂, and missed our mark. Three of those, all by halogens or their atoms, had a stage for which no path to a stable product was found, and the other five were off by 0.8 eV on average (about 80%). These checks, and any counts of repeated searches, are from calculations in our DFT code, another code. The quickest 26 of 28 steps that were searched afresh in both codes had the same sort of outcome, though in one a search found only a part of the path. Their r²SCAN+rVV10 barriers and other energies differed by a mean 0.018 eV (under 2%), and by at most 0.05 eV but for two reaction energies (0.13 and 0.28 eV), whose searches probably found different products. The other 2 weren't compared. RPBE has no dispersion term, so can put a state that dispersion binds, as it does a large adsorbed molecule, far too high. The methods' agreement is therefore also counted without it."], "members": [{"member": "HF", "note": "Its own record lists a doubt. Its path starts with one bond already parted, for which no saddle was located. In its adsorbed complex a proton is shared or has passed to a base. Its path passes a lower adduct in which the bond stays as a dative one (intermediate 2, 1.28 eV below the product in r²SCAN+rVV10 with the relay still bound, and perhaps far less without it), and like steps that are written as additions stop at that adduct.", "r²SCAN+rVV10": -1.82, "HSE06-D3(BJ)": -1.65, "rev-vdW-DF2": -1.74, "RPBE": -1.06}, {"member": "H₂O", "note": "Its own record lists a doubt.", "r²SCAN+rVV10": -1.66, "HSE06-D3(BJ)": -1.6, "rev-vdW-DF2": -1.6, "RPBE": -0.94}, {"member": "NH₃", "note": "Its own record lists a doubt. Its path starts with one bond already parted, for which no saddle was located. In its adsorbed complex a proton is shared or has passed to a base. Its path starts after some of the surface's atoms have changed their bonds, whose barrier wasn't calculated.", "r²SCAN+rVV10": -1.61, "HSE06-D3(BJ)": -1.54, "rev-vdW-DF2": -1.57, "RPBE": -0.85}, {"member": "a group of the surface", "note": "Its own record lists a doubt. Its path starts with one bond already parted, for which no saddle was located. Its path starts after some of the surface's atoms have changed their bonds, whose barrier wasn't calculated.", "r²SCAN+rVV10": -0.73, "HSE06-D3(BJ)": -0.65, "rev-vdW-DF2": -0.66, "RPBE": -0.33}, {"member": "none", "note": "Its own record lists a doubt. In its adsorbed complex a proton is shared or has passed to a base.", "r²SCAN+rVV10": -0.78, "HSE06-D3(BJ)": -0.71, "rev-vdW-DF2": -0.78, "RPBE": -0.4}], "agreement": {"margin": 0.03, "all methods but RPBE": {"on_each_member's_sign": {"agree": 5, "disagree": 0}, "on_each_pair's_order": {"agree": 9, "disagree": 0, "too_close_to_tell": 1}}, "all methods": {"on_each_member's_sign": {"agree": 5, "disagree": 0}, "on_each_pair's_order": {"agree": 9, "disagree": 0, "too_close_to_tell": 1}}, "HSE06-D3(BJ) against r²SCAN+rVV10": {"on_each_member's_sign": {"agree": 5, "disagree": 0}, "on_each_pair's_order": {"agree": 10, "disagree": 0}, "mean_difference": 0.09, "mean_absolute_difference_as_percent_of_the_mean_size": 6.8, "mean_absolute_difference_in_changes_between_members_as_percent_of_their_mean_size": 7.5}, "rev-vdW-DF2 against r²SCAN+rVV10": {"on_each_member's_sign": {"agree": 5, "disagree": 0}, "on_each_pair's_order": {"agree": 9, "disagree": 0, "too_close_to_tell": 1}, "mean_difference": 0.05, "mean_absolute_difference_as_percent_of_the_mean_size": 3.8, "mean_absolute_difference_in_changes_between_members_as_percent_of_their_mean_size": 6.2}, "RPBE against r²SCAN+rVV10": {"on_each_member's_sign": {"agree": 5, "disagree": 0}, "on_each_pair's_order": {"agree": 10, "disagree": 0}, "mean_difference": 0.604, "mean_absolute_difference_as_percent_of_the_mean_size": 45.8, "mean_absolute_difference_in_changes_between_members_as_percent_of_their_mean_size": 36.6}}}, {"quantity": "the reaction energy, in eV", "methods_and_checks": ["Plane-wave PAW DFT on slabs in VASP 6.6.1, with no zero-point terms. A learned potential proposed the structures, r²SCAN+rVV10 converged them, and any other method is a single point on those. Where 17 saddles from the same search were set against experiments, mostly for small molecules on silicon and metals, r²SCAN+rVV10's energy from the gas was off by 0.38 eV on average (70% of their mean size), and too low in 16. Against seven measured activation energies of eliminations from silanes, halodisilanes and germanes in the gas, r²SCAN+rVV10 with zero-point terms was off by 0.18 eV on average (8%), and missed our mark on the changes between like reactions (0.28 eV off, or about 100% of their mean size). On those molecules ωB97M-V (7%) and CCSD(T) (5%) met our marks. The highest step of one atom's removal didn't predict the measured activation energies of eight whole etches of Si and SiO₂, and missed our mark. Three of those, all by halogens or their atoms, had a stage for which no path to a stable product was found, and the other five were off by 0.8 eV on average (about 80%). These checks, and any counts of repeated searches, are from calculations in our DFT code, another code. The quickest 26 of 28 steps that were searched afresh in both codes had the same sort of outcome, though in one a search found only a part of the path. Their r²SCAN+rVV10 barriers and other energies differed by a mean 0.018 eV (under 2%), and by at most 0.05 eV but for two reaction energies (0.13 and 0.28 eV), whose searches probably found different products. The other 2 weren't compared. RPBE has no dispersion term, so can put a state that dispersion binds, as it does a large adsorbed molecule, far too high. The methods' agreement is therefore also counted without it. A relay comes back unchanged, so it can't change this energy. Any differences here only show which forms of the surface and the product each case's search found."], "members": [{"member": "HF", "note": "Its own record lists a doubt. In its adsorbed complex a proton is shared or has passed to a base. Its path passes a lower adduct in which the bond stays as a dative one (intermediate 2, 1.28 eV below the product in r²SCAN+rVV10 with the relay still bound, and perhaps far less without it), and like steps that are written as additions stop at that adduct. It's to the lowest product found. The path's own is +1.15 eV in r²SCAN+rVV10. The lowest product also has N54–Si62 formed, which its energy includes.", "r²SCAN+rVV10": 1.04, "HSE06-D3(BJ)": 1.23, "rev-vdW-DF2": 1.08, "RPBE": 1.63}, {"member": "H₂O", "note": "Its own record lists a doubt. ", "r²SCAN+rVV10": 1.04, "HSE06-D3(BJ)": 1.23, "rev-vdW-DF2": 1.08, "RPBE": 1.63}, {"member": "NH₃", "note": "Its own record lists a doubt. In its adsorbed complex a proton is shared or has passed to a base. Its path starts after some of the surface's atoms have changed their bonds, whose barrier wasn't calculated. It's to the lowest product found. The path's own is +1.15 eV in r²SCAN+rVV10. The lowest product also has N54–Si62 formed, which its energy includes. ", "r²SCAN+rVV10": 1.04, "HSE06-D3(BJ)": 1.23, "rev-vdW-DF2": 1.08, "RPBE": 1.63}, {"member": "a group of the surface", "note": "Its path reached no stable product. Its path starts after some of the surface's atoms have changed their bonds, whose barrier wasn't calculated."}, {"member": "none", "note": "Its path reached no stable product. In its adsorbed complex a proton is shared or has passed to a base."}], "agreement": {"margin": 0.03, "all methods but RPBE": {"on_each_member's_sign": {"agree": 3, "disagree": 0}, "on_each_pair's_order": {"agree": 0, "disagree": 0, "too_close_to_tell": 3}}, "all methods": {"on_each_member's_sign": {"agree": 3, "disagree": 0}, "on_each_pair's_order": {"agree": 0, "disagree": 0, "too_close_to_tell": 3}}, "HSE06-D3(BJ) against r²SCAN+rVV10": {"on_each_member's_sign": {"agree": 3, "disagree": 0}, "on_each_pair's_order": {"agree": 0, "disagree": 0, "too_close_to_tell": 3}, "mean_difference": 0.19, "mean_absolute_difference_as_percent_of_the_mean_size": 18.3, "mean_absolute_difference_in_changes_between_members_as_percent_of_their_mean_size": null}, "rev-vdW-DF2 against r²SCAN+rVV10": {"on_each_member's_sign": {"agree": 3, "disagree": 0}, "on_each_pair's_order": {"agree": 0, "disagree": 0, "too_close_to_tell": 3}, "mean_difference": 0.04, "mean_absolute_difference_as_percent_of_the_mean_size": 3.8, "mean_absolute_difference_in_changes_between_members_as_percent_of_their_mean_size": null}, "RPBE against r²SCAN+rVV10": {"on_each_member's_sign": {"agree": 3, "disagree": 0}, "on_each_pair's_order": {"agree": 0, "disagree": 0, "too_close_to_tell": 3}, "mean_difference": 0.59, "mean_absolute_difference_as_percent_of_the_mean_size": 56.7, "mean_absolute_difference_in_changes_between_members_as_percent_of_their_mean_size": null}}}]}